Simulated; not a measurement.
{"formula": "C14H13F2N3O2S", "space_group": "P-1", "property": "relaxed structure and formation energy", "method": {"name": "r²SCAN+rVV10", "program": "dft", "known_error": "On molecular and organic crystals with hydrogen in our tests, none with a Hubbard U, it put 14 formation energies 0.1 eV per atom below their measured enthalpies, and made volumes 5% too small, on average. Its competing phases and elements may have used any of our builds. Put on one zero, their energies agreed within 0.13 meV per atom in nine of ten, but about one magnetic run in fifty ended in another state."}, "notes": ["The hull is built from a list of measured and predicted phases of these elements, in the same method. Most of those were relaxed by a learned potential and then loosely by DFT, which in a few left the potential's cell as it was.", "The formation energy leaves out zero-point energy, which matters with so much hydrogen, and in our tests those of compounds rich in N–H bonds lay 0.06 to 0.19 eV per atom below their measured enthalpies.", "The cohesive energy is relative to free atoms, and not to free molecules.", "An organic compound can lie far above the hull and still keep, since its bonds change only over high barriers.", "The groups are judged by their atoms' distances, and leave out bonds to metals.", "A label such as C1 counts that element's sites, in the structure's order.", "The formation energy is relative to graphite, H₂ molecules, O₂ molecules, N₂ molecules, orthorhombic S₈ and F₂ molecules.", "Our list of phases has no other structure of this formula, so none was compared.", "In a crystal of molecules, the gap in r²SCAN+rVV10 was typically 35 to 45% narrower than by G₀W₀ in our tests."], "values": {"formation_energy_eV_per_atom": -0.228, "energy_above_hull_meV_per_atom": 312, "cohesive_energy_eV_per_atom": 4.89, "band_gap_eV": 2.1, "gap_is_direct": false, "least_direct_gap_eV": 2.15, "density_g_per_cm3": 1.63, "volume_Å3_per_atom": 9.47, "magnetic_order": "none", "covalent_groups_of_non_metals_per_formula_unit": {"C14H13F2N3O2S": 1}, "dimensions_of_bonding": 0, "is_polar": false, "nearest_neighbours_Å": {"H–N": 1.01, "C–H": 1.08, "C–N": 1.31, "C–F": 1.34, "C–C": 1.36, "O–S": 1.44}, "neighbours": {"C1, C2, C3, C4 and C5": "1 H at 1.08 Å and 2 C at 1.38 to 1.39 Å (C–C–C 118 to 121°)", "C6 and C11": "2 C at 1.39 to 1.41 Å (119 to 122° apart) and 1 S at 1.76 to 1.77 Å", "C7": "1 N at 1.31 Å, 1 F at 1.35 Å and 1 C at 1.36 Å", "C8": "1 F at 1.34 Å and 2 C at 1.36 and 1.41 Å", "C9": "3 H (2 at 1.09 and 1 at 1.10 Å) and 1 N at 1.45 Å", "C10": "2 N at 1.33 and 1.37 Å and 1 C at 1.44 Å", "C12": "1 N at 1.36 Å and 2 C at 1.41 and 1.44 Å", "C13 and C14": "2 H at 1.09 to 1.10 Å (107 to 108° apart), 1 N at 1.45 to 1.46 Å and 1 C at 1.51 Å (N–C–C 110°)", "H1, H2, H3, H4, H5, H6, H7, H8, H9, H10, H11 and H13": "1 C at 1.08 to 1.10 Å", "H12": "1 N at 1.01 Å, facing 1 O at 1.96 Å (N–H···O 133°)", "O1 and O2": "1 S at 1.44 to 1.45 Å", "N1": "2 C at 1.31 and 1.33 Å (119° apart)", "N2": "3 C (1 at 1.37, 1 at 1.45 and 1 at 1.46 Å)", "N3": "1 H at 1.01 Å and 2 C at 1.36 and 1.45 Å (C–N–C 119°)", "S": "2 O at 1.44 and 1.45 Å (118° apart) and 2 C at 1.76 and 1.77 Å", "F1 and F2": "1 C at 1.34 to 1.35 Å"}, "lowest_mixture_of_other_formulas": [{"formula": "C", "share_of_atoms": 0.4}, {"formula": "NH4F", "space_group": "P-43m", "share_of_atoms": 0.343, "formation_energy_eV_per_atom": -0.962, "structure_is_from": "our own calculations"}, {"formula": "(NH4)2SO4", "space_group": "Pna2_1", "share_of_atoms": 0.161, "formation_energy_eV_per_atom": -0.92, "structure_is_from": "the Materials Project"}, {"formula": "(NH4)2S5", "space_group": "P2_1/c", "share_of_atoms": 0.054, "formation_energy_eV_per_atom": -0.3, "structure_is_from": "the Materials Project"}, {"formula": "H2O", "space_group": "R-3", "share_of_atoms": 0.043, "formation_energy_eV_per_atom": -1.067, "structure_is_from": "the Materials Project"}], "energy_above_that_mixture_meV_per_atom": 312}, "structure": {"cell": {"a": 7.52, "b": 8.979, "c": 10.077, "alpha": 95.86, "beta": 99.6, "gamma": 95.44}, "sites": [["C", "2i", 0.0176, 0.1845, 0.4431], ["C", "2i", 0.032, 0.6114, 0.3413], ["C", "2i", 0.1273, 0.4034, 0.607], ["C", "2i", 0.1417, 0.8337, 0.5046], ["C", "2i", 0.1511, 0.3024, 0.4988], ["C", "2i", 0.1649, 0.73, 0.3981], ["C", "2i", 0.1779, 0.7894, 0.9421], ["C", "2i", 0.2237, 0.7284, 0.0599], ["C", "2i", 0.2588, 0.2252, 0.8887], ["C", "2i", 0.2884, 0.0287, 0.0361], ["C", "2i", 0.3058, 0.8258, 0.1775], ["C", "2i", 0.3344, 0.9816, 0.1692], ["C", "2i", 0.364, 0.2905, 0.1347], ["C", "2i", 0.4783, 0.2349, 0.2534], ["H", "2i", 0.0366, 0.1072, 0.3581], ["H", "2i", 0.0544, 0.5321, 0.2592], ["H", "2i", 0.1121, 0.2321, 0.8763], ["H", "2i", 0.2321, 0.495, 0.6496], ["H", "2i", 0.2459, 0.9263, 0.5458], ["H", "2i", 0.2364, 0.3223, 0.1623], ["H", "2i", 0.2749, 0.316, 0.4579], ["H", "2i", 0.283, 0.147, 0.8053], ["H", "2i", 0.3278, 0.3363, 0.8838], ["H", "2i", 0.3833, 0.7723, 0.765], ["H", "2i", 0.4357, 0.3911, 0.1077], ["H", "2i", 0.4409, 0.0542, 0.367], ["H", "2i", 0.4856, 0.3142, 0.3442], ["O", "2i", 0.418, 0.5994, 0.2995], ["O", "2i", 0.4955, 0.8573, 0.4218], ["N", "2i", 0.2084, 0.9331, 0.929], ["N", "2i", 0.3293, 0.1759, 0.0177], ["N", "2i", 0.3959, 0.0892, 0.2764], ["S", "2i", 0.3658, 0.7476, 0.3305], ["F", "2i", 0.0947, 0.698, 0.8297], ["F", "2i", 0.1854, 0.5795, 0.0618]], "relaxed_in": "r²SCAN+rVV10", "before_relaxation": {"source": "a measured one from the Crystallography Open Database", "space_group": "P-1", "cell": {"a": 7.716, "b": 9.1, "c": 10.16, "alpha": 94.95, "beta": 99.04, "gamma": 97.38}, "sites": [["C", "2i", 0.0187, 0.1874, 0.4485], ["C", "2i", 0.0288, 0.6104, 0.3416], ["C", "2i", 0.1296, 0.4029, 0.6087], ["C", "2i", 0.1402, 0.8301, 0.5015], ["C", "2i", 0.1514, 0.3025, 0.5042], ["C", "2i", 0.1611, 0.7275, 0.3977], ["C", "2i", 0.1844, 0.788, 0.9467], ["C", "2i", 0.2272, 0.7275, 0.0632], ["C", "2i", 0.2542, 0.2221, 0.8935], ["C", "2i", 0.2873, 0.0259, 0.0394], ["C", "2i", 0.3055, 0.8239, 0.1795], ["C", "2i", 0.3332, 0.9779, 0.1714], ["C", "2i", 0.3542, 0.2845, 0.1384], ["C", "2i", 0.4704, 0.2321, 0.2537], ["H", "2i", 0.033, 0.123, 0.375], ["H", "2i", 0.049, 0.5427, 0.2705], ["H", "2i", 0.128, 0.216, 0.882], ["H", "2i", 0.221, 0.484, 0.646], ["H", "2i", 0.228, 0.913, 0.54], ["H", "2i", 0.239, 0.3041, 0.1643], ["H", "2i", 0.255, 0.313, 0.472], ["H", "2i", 0.283, 0.161, 0.8196], ["H", "2i", 0.313, 0.322, 0.887], ["H", "2i", 0.409, 0.7708, 0.7627], ["H", "2i", 0.417, 0.378, 0.1147], ["H", "2i", 0.433, 0.059, 0.354], ["H", "2i", 0.476, 0.3009, 0.3343], ["O", "2i", 0.4074, 0.6009, 0.3029], ["O", "2i", 0.4875, 0.8548, 0.4216], ["N", "2i", 0.2127, 0.9313, 0.9328], ["N", "2i", 0.3238, 0.1733, 0.0218], ["N", "2i", 0.3925, 0.0846, 0.2774], ["S", "2i", 0.3599, 0.7461, 0.3322], ["F", "2i", 0.1058, 0.6973, 0.8349], ["F", "2i", 0.1898, 0.5789, 0.0652]]}}, "measured": ["Measured at 120 K: a = 7.716 Å, b = 9.100 Å, c = 10.160 Å, α = 94.95°, β = 99.04° and γ = 97.38° (Journal of Organic Chemistry, 2005; COD 4020632). The relaxed volume is 4.5% smaller. In the measured cell, the relaxed fractional coordinates put every atom but H within 0.11 Å of its measured place, and every H within 0.23 Å. A measured place of H is often rough, above all where it was found with X-rays, which hardly see H and put it too near the atom that it is bonded to."], "notes_on_the_results": {"notes": ["DFT reaches this structure both by itself and after a learned potential has taken the relaxation's first steps. No distortion of lower symmetry was looked for, except any that an order of spins or orbitals brings, so the crystal may be unstable against one.", "The strongest bonds, judged by their lengths, form separate C₁₄H₁₃O₂N₃SF₂ groups, and the shortest contact between those is H–H at 2.11 Å. Between atoms other than H it is O–O at 2.86 Å.", "The NH₄F in the mixture lies 11 meV per atom below a measured form, which is in space group P6_3mc (COD 2107259).", "No moments survive from a start with parallel spins.", "The band gap is indirect, from the zone-boundary point k = (0.5, −0.5, 0) to the zone-boundary point k = (0, 0.5, −0.5). The least direct gap lies at the zone-boundary point k = (0, 0.5, −0.5). Here k is in the reciprocal axes of the conventional cell."]}, "run_times": {"relaxation_and_ground_state": ["The learned potential PET-MAD, first guess at the structure, which DFT may not use (70 atoms): 41 s on 4 vCPUs (AMD EPYC).", "r²SCAN+rVV10 single point, 2 runs (70 atoms, 18 k-points, spin-polarised): 24 to 28 s each on 16 vCPUs (Intel Xeon).", "r²SCAN+rVV10 relaxation, 4 runs (70 atoms): from 26 s (18 k-points, 2 steps) to 80 s (18 k-points, 16 steps) on 16 vCPUs (Intel Xeon), summing to 3.1 min.", "r²SCAN+rVV10 single point with band energies, 3 runs (70 atoms, 18 k-points): from 51 s (bands at 67 k-points) to 56 s (bands at 96 k-points) on 16 vCPUs (Intel Xeon), summing to 2.6 min.", "Together these used 1.8 vCPU-hours."]}}